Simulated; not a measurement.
{"formula": "SiO2", "space_group": "P4_12_12", "property": "elastic stiffness", "method": {"name": "r²SCAN, from the stresses under strains of about 1% with the atoms relaxed, at 0 K", "program": "dft", "known_error": "In our tests of r²SCAN on semiconductors and insulators without moments, the bulk modulus was typically 6% from the measured one (167 crystals), and the shear modulus 4%, mostly too high (57)."}, "notes": ["The constants are the independent ones, in Voigt's notation, with x along a and y in the plane of a and b.", "The first three moduli are a polycrystal's, as Hill's means of Reuss's and Voigt's bounds, and they give the sound speeds and the Debye temperature. The hydrostatic bulk modulus is a single crystal's, in the limit of zero pressure. The minimum conductivity is Cahill's estimate of what vibrations alone would carry in the same solid fully disordered, at high temperature, and isn't the crystal's.", "An elastically stable crystal can still have unstable vibrations.", "The remaining notes are on the crystal's structure and ground state.", "A real form can lie above another if it is made at high pressure or temperature. DFT can also misrank two forms, as r²SCAN puts rutile above anatase, and hcp Co above bcc.", "The gap in r²SCAN is typically 20 to 30% too narrow, by our tests."], "caution": "The crystal's structure or ground state is in some doubt; see the notes after the results.", "values": {"bulk_modulus_GPa": 14.8, "shear_modulus_GPa": 42.6, "young_modulus_GPa": 65.3, "poisson_ratio": -0.23, "elastically_stable": true, "elastic_constants_GPa": {"C11": 58.2, "C12": 4.2, "C13": -8.8, "C33": 46.8, "C44": 75.1, "C66": 27.8}, "density_g_per_cm3": 2.32, "hydrostatic_bulk_modulus_GPa": 14.5, "bulk_modulus_bounds_GPa": [14.5, 15.2], "shear_modulus_bounds_GPa": [37.8, 47.4], "universal_anisotropy_index": 1.3, "bulk_over_shear_modulus": 0.35, "young_moduli_along_x_y_z_GPa": [56.4, 56.4, 44.3], "linear_compressibilities_along_x_y_z_per_TPa": [20.1, 20.1, 28.9], "longitudinal_sound_speed_km_per_s": 5.56, "transverse_sound_speed_km_per_s": 4.28, "mean_sound_speed_km_per_s": 4.58, "debye_temperature_K": 561, "minimum_lattice_thermal_conductivity_W_per_m_K": 1.3}, "measured": ["The measured bulk modulus is 11.5 ± 0.7 GPa, by x-ray diffraction under pressure, on a single crystal (Downs and Palmer, American Mineralogist, 1994).", "Another published value of the bulk modulus is 16.4 GPa, a Voigt–Reuss–Hill average, at room temperature, from elastic constants by Brillouin scattering, on a single crystal (assessed by Pabst and Gregorová, Ceramics – Silikáty, 2013).", "The measured isotropic shear modulus is 39.1 GPa, a Voigt–Reuss–Hill average, at room temperature, from elastic constants by Brillouin scattering, on a single crystal (assessed by Pabst and Gregorová, Ceramics – Silikáty, 2013).", "The measured isotropic Young's modulus is 65.2 GPa, a Voigt–Reuss–Hill average, at room temperature, from elastic constants by Brillouin scattering, on a single crystal (assessed by Pabst and Gregorová, Ceramics – Silikáty, 2013).", "The measured isotropic Poisson's ratio is −0.164, a Voigt–Reuss–Hill average, at room temperature, from elastic constants by Brillouin scattering, on a single crystal (assessed by Pabst and Gregorová, Ceramics – Silikáty, 2013).", "The measured elastic constants are C₁₁ = 59.4 GPa, C₁₂ = 3.8 GPa, C₁₃ = −4.4 GPa, C₃₃ = 42.4 GPa, C₄₄ = 67.2 GPa and C₆₆ = 25.7 GPa, at room temperature, by Brillouin scattering, on a single crystal (quoted by Pabst and Gregorová, Ceramics – Silikáty, 2013).", "A bulk modulus that is fitted to volumes under pressure depends on how fast the fit lets it rise with pressure, and can be off by several per cent. At room temperature it also tends to lie below its value at 0 K.", "Crystals usually soften as they warm, so a modulus that is measured at room temperature tends to lie below the true one at 0 K.", "Measured: C13 -4.4 GPa (Brillouin scattering).", "Measured: C13 -4.4 GPa (single crystal, Brillouin scattering).", "Measured: Debye temperature 475 K (cristobalite, low-temperature limit).", "Measured: Poisson's ratio -0.169 (alpha cristobalite).", "Measured: Poisson's ratio -0.16 (α-cristobalite, average over directions).", "Measured: Poisson's ratio -0.166 (α-cristobalite, 298 K, isotropic aggregate average from single-crystal elastic constants).", "Measured: Young's modulus 65 GPa (low cristobalite, 296 K).", "Measured: bulk modulus 11.5 GPa (α-cristobalite (cristobalite I)).", "Measured: bulk modulus 16.4 GPa (α-cristobalite, 298 K, adiabatic, Voigt-Reuss-Hill average).", "Measured: density 2.26 g/cm³ (cristobalite, X-ray density, phase in fly ash sintered at 1200 C, X-ray diffraction).", "Measured on SiO2 (amorphous): longitudinal speed of sound 5.95 km/s.", "Measured on SiO2 (amorphous): longitudinal speed of sound 5.96 km/s (typical value for silica optical fibre).", "Measured on SiO2 (amorphous, fused quartz): longitudinal speed of sound 5.96 km/s.", "Measured on SiO2 (C2/c): mean speed of sound 5.042 km/s (measured elastic constants).", "Measured: shear modulus 39.1 GPa (α-cristobalite, 298 K, Voigt-Reuss-Hill average).", "Measured: shear modulus 39.1 GPa (low cristobalite).", "Measured on SiO2 (amorphous): transverse speed of sound 3700 m/s.", "Measured on SiO2 (amorphous): transverse speed of sound 3.76 km/s.", "Measured on SiO2 (amorphous, fused silica): transverse speed of sound 3800 m/s (298 K, approximate typical value)."], "structure": {"cell": {"a": 4.984, "c": 6.926}, "sites": [["Si", "4a", 0.1982, 0.1982, 0], ["O", "8b", 0.1081, 0.7616, 0.4309]], "relaxed_in": "r²SCAN", "starting_structure": "a measured one from the Crystallography Open Database"}, "ground_state": {"method": "r²SCAN", "program": "dft", "energy_above_hull_meV_per_atom": 7, "magnetic_order": "none"}, "notes_on_the_results": {"notes": ["The remaining notes are on the crystal's structure and ground state.", "The crystal lies 7 meV per atom above another structure of this formula, a measured one (COD 9005017) in space group P3_221."]}, "run_times": {"this_property": ["r²SCAN relaxation in a fixed cell for the elastic constants, 2 runs (12 atoms, 96 k-points): 10 s (5 steps) and 12 s (7 steps) on 16 vCPUs (AMD EPYC).", "r²SCAN relaxation in a fixed cell for the elastic constants, 3 runs (12 atoms, 96 k-points): from 8 s (1 step) to 20 s (5 steps) on 4 vCPUs (AMD EPYC), summing to 48 s.", "Together these used 9.1 vCPU-minutes."]}}